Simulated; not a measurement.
{"film": "amorphous In–Ga oxide (In:Ga = 2:1)", "defect": "one added H", "method": "Plane-wave PAW DFT in VASP 6.6.1, with the potentials In_d, Ga_d_GW, Zn, O and H, at 450 eV, in a periodic amorphous cell of about 72 metal atoms, made self-consistent at the one k-point (¼, ¼, ¼). Each run begins with a rough one in PBEsol, which in a charged cell gives a BRMIX warning, as it starts from neutral atoms. Every run is a single point at a structure that r²SCAN relaxed in our DFT code, in a cell that a learned potential had quenched. A defect's structure is a minimum from a search about one site. It needn't be the lowest there, nor its charge the stable one. The cell has one defect for about 100 O, and a uniform background cancels any charge. Its O are matched to the perfect film's by the least movement, which also names any vacant site, and a distance from the defect is from the nearest of that site and its H. r²SCAN and LAK are meta-GGAs, and HSE06 is a screened hybrid. A quadrupole coupling, as NMR sees it, is C_Q = eQV_zz/h, where V_zz is the largest principal value in size of the electric field gradient at the nucleus, with the atoms at rest and no spin. η is that tensor's asymmetry, from 0 to 1, and near 1 the sign of C_Q means little. Q is 2.85783 for ²H, −25.58 for ¹⁷O, 772 for ¹¹⁵In, 107 for ⁷¹Ga and 122 for ⁶⁷Zn, in mb (Pyykkö, Mol. Phys. 116, 1328, 2018), the last good to 8%. The cores are frozen, so their polarisation is left out. The atoms described are any H, any hydroxyl's O, the nearest metal to any H on metal and, where electrons are trapped, the nearby metal or pair of metals whose spheres gain most s electrons in r²SCAN. Beside an H, those must also match the metals that hold the electrons in our DFT code. If that leaves no O or no metal, the most changed one is added, which is that within 4 Å whose 1s level the defect moves most, up or down. In, Ga and Zn count as bonded to O within 2.65, 2.35 and 2.5 Å, and to H within 2.45, 2.2 and 2.25, and H to O within 1.3.", "film's_making": "The film is modelled by 8 cubic, periodic and stoichiometric cells of 180 atoms, with no surface and no hydrogen of their own. A learned potential cooled each from a melt, at 10 K/ps from 1,900 to 700 K, at no pressure. r²SCAN relaxed the cells to zero pressure, though a cube keeps a shear stress of about 1 GPa, and aged them: it put a vacancy (neutral, and +2) or a proton at each O, or a hydride beside each metal atom, relaxed, undid that and relaxed again, and kept any form that was over 0.04 eV lower with no O–O or metal–metal bond. A wider search can still find lower ones. A sputtered or ALD film isn't made so, and its structure may differ.", "known_errors": "Against PySCF's r²SCAN with all electrons in 11 small molecules, the gradients at In, Ga and Zn were on average 10 to 12% too small with the usual potentials, and 2 to 4% with semicore ones, which free the next s and p shells. With either they were about 4% too small at O, and 3% too large at H. In four cells of amorphous InGaZnO₄, semicore potentials raised In's by 10%, Ga's by 9% and Zn's by 4%. No value here is corrected for that. In five defects' cells with the usual potentials, a cutoff of 600 eV or four k-points moved an element's in r²SCAN by under 1% on average. No larger cell was tried, and no second code has repeated a film.", "lab_check": "Against seven measured couplings of Zn, Ga and O in crystalline oxides and hydroxides, r²SCAN's median miss was 20%, which misses our bar of 15%, LAK's 20% and HSE06's 18%. r²SCAN's were 20 to 26% too small at three Ga, 43% at the one Zn, and up to 17% too large at three O. With semicore potentials, which we tried afterwards, its median miss was 18%. We found none at In or H, or in a film.", "series": "Quadrupole couplings: added H atoms in amorphous In–Ga oxide (In:Ga = 2:1)", "cell": {"name": "cell 5, site 123", "atoms_with_no_defect": "In48 Ga24 O108", "side_Å": 13.2, "film's_density_g/cm³": 6.44}, "charge": "−1", "hydrogen_is": "a hydroxyl", "atoms_within_4_Å_of_the_defect_or_described_below,_by_their_numbers_in_this_cell,_xyz_in_Å": "H 180: 0.00 0.00 0.00; O 151: -0.80 -0.36 -0.41; O 175: 1.00 1.49 -1.25; O 163: 1.34 1.10 1.67; In 11: -0.64 0.70 -2.45; In 3: -1.23 -2.28 0.45; O 119: 0.51 -1.92 1.82; O 167: 2.04 -1.28 -1.33; Ga 70: 1.83 -0.63 2.02; O 123: -1.55 2.17 -1.03; Ga 67: 2.48 0.48 -1.43; In 44: -2.66 1.14 0.50; In 16: 0.10 3.03 -0.07; O 178: -2.55 -0.79 1.46; O 83: -1.34 2.50 1.67; O 145: -1.68 -1.09 -2.87; In 21: -0.14 1.65 3.17; O 140: -0.39 -3.42 -1.17; O 91: 3.38 -1.22 1.17; In 19: 1.04 -2.51 -2.69; O 95: -0.68 -0.22 3.93; In 37: -2.08 -4.80 1.99", "about_this_form": ["In r²SCAN this form's highest filled level lies over the conduction edge or within 0.3 eV of it, so in a larger cell the band may take its electrons.", "Its H is bonded as at charge +1, and metals nearby trap the two further electrons. Except in Ga-rich films with no In, such forms nearly always lie over their site's form at +1 in HSE06, even with the Fermi level at the conduction edge.", "The film doesn't go back once this defect is undone, so its changes include a lasting rearrangement."], "nuclei": [{"nucleus": "²H of atom 180", "is": "a hydroxyl's H", "neighbours_(and_how_many_O_each_metal_has)": "nearest O at 0.967 and 2.19 Å; its O has In at 2.15 Å (5 O), In at 2.30 Å (7 O), In at 2.56 Å (7 O)", "C_Q_MHz": {"r²SCAN": 0.294, "LAK": 0.294, "HSE06": 0.296}, "η": {"r²SCAN": 0.04, "LAK": 0.04, "HSE06": 0.04}}, {"nucleus": "¹⁷O of atom 151", "is": "a hydroxyl's O", "neighbours_(and_how_many_O_each_metal_has)": "In at 2.15 Å (5 O), In at 2.30 Å (7 O), In at 2.56 Å (7 O); H at 0.967 Å", "from_the_defect_Å": 0.97, "in_the_perfect_film": "Ga at 1.82 Å (4 O), Ga at 1.94 Å (5 O), In at 2.16 Å (6 O)", "moved_from_there_Å": 2.49, "in_the_perfect_film_in_r²SCAN": {"C_Q_MHz": 5.57, "η": 0.78}, "C_Q_MHz": {"r²SCAN": -6.46, "LAK": -6.8, "HSE06": -6.41}, "η": {"r²SCAN": 0.56, "LAK": 0.48, "HSE06": 0.6}}, {"nucleus": "¹¹⁵In of atom 37", "is": "a metal with a share of the trapped electrons", "neighbours": "O at 2.17, 2.23, 2.23 and 2.28 Å; nearest metal In at 3.07 Å", "from_the_defect_Å": 5.59, "in_the_perfect_film": "O at 2.10, 2.13, 2.15, 2.15, 2.18 and 2.42 Å; nearest metal Ga at 3.19 Å", "moved_from_there_Å": 0.78, "s_electrons_gained_in_r²SCAN": 0.16, "in_the_perfect_film_in_r²SCAN": {"C_Q_MHz": 193, "η": 0.59}, "C_Q_MHz": {"r²SCAN": 59, "LAK": 70, "HSE06": 65}, "η": {"r²SCAN": 0.28, "LAK": 0.53, "HSE06": 0.28}}, {"nucleus": "¹¹⁵In of atom 3", "is": "a metal with a share of the trapped electrons", "neighbours": "O at 2.15, 2.15, 2.23, 2.25 and 2.33 Å; nearest metal In at 3.07 Å", "from_the_defect_Å": 2.63, "in_the_perfect_film": "O at 2.13, 2.15, 2.16, 2.18, 2.22 and 2.24 Å; nearest metal Ga at 2.96 Å", "moved_from_there_Å": 0.41, "s_electrons_gained_in_r²SCAN": 0.06, "in_the_perfect_film_in_r²SCAN": {"C_Q_MHz": -153, "η": 0.27}, "C_Q_MHz": {"r²SCAN": 140, "LAK": 146, "HSE06": 146}, "η": {"r²SCAN": 0.44, "LAK": 0.42, "HSE06": 0.43}}], "other_atoms_within_4_Å": {"columns": "the atom (and its neighbours), its distance from the defect in Å, C_Q in MHz in the perfect film in r²SCAN, the same here in r²SCAN, LAK and HSE06, and η here in r²SCAN", "rows": ["O 175 (In2Ga, was In3Ga) 2.19 3.65 4.36 4.15 4.49 0.59", "O 163 (In2Ga) 2.40 3.33 3.37 3.23 3.45 0.76", "In 11 (7 O, was 6 O) 2.63 -83 152 151 160 0.97", "O 119 (InGa2, was In2Ga) 2.70 4.21 6.70 6.35 6.88 0.30", "O 167 (In2Ga) 2.75 5.31 4.96 4.56 5.20 0.87", "Ga 70 (4 O) 2.80 14.0 -11.7 -11.8 -12.2 0.89", "O 123 (In4) 2.86 1.99 1.97 1.88 1.99 0.20", "Ga 67 (4 O) 2.90 22.7 26.0 26.2 27.0 0.22", "In 44 (7 O, was 6 O) 2.94 172 -152 -152 -160 0.14", "In 16 (6 O) 3.03 269 267 264 279 0.58", "O 178 (In4) 3.05 2.54 1.87 1.74 1.93 0.43", "O 83 (In3Ga) 3.29 -3.59 3.06 3.00 3.08 0.91", "O 145 (InGa2, was In2Ga) 3.50 5.35 4.75 4.48 4.94 0.49", "In 21 (5 O) 3.58 -149 -102 -101 -108 0.95", "O 140 (In4) 3.64 -1.12 -1.68 -1.51 -1.69 0.61", "O 91 (In2Ga) 3.78 4.45 5.12 4.83 5.33 0.45", "In 19 (6 O) 3.82 171 278 275 290 0.64", "O 95 (In2Ga, was In3Ga) 4.00 4.54 4.96 4.69 5.11 0.14"]}, "run_times": ["r²SCAN ground state, with core levels and field gradients, in VASP, 2 runs (180 to 181 atoms): 672 to 870 s each on 16 vCPUs (AMD EPYC).", "LAK ground state, with core levels and field gradients, in VASP (181 atoms): 638 s on 16 vCPUs (AMD EPYC).", "HSE06 ground state, with core levels and field gradients, in VASP (181 atoms): 3,120 s on 16 vCPUs (AMD EPYC)."]}